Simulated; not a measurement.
{"material": "amorphous Zr₇₀Al₁₂Nb₁₀Si₈ oxide", "family": "optical oxide films and glasses", "design": {"base": "Zr", "second": "Nb", "second_percent": 10, "third": "Al", "third_percent": 12, "fourth": "Si", "fourth_percent": 8}, "nominal_atomic_percent": {"Al": 4.01, "Nb": 3.34, "O": 66.56, "Si": 2.68, "Zr": 23.41}, "method": "One cell of this glass, which learned potentials quenched from the melt and DFT then relaxed. One cell's values scatter about the glass's. Springs kept the hot anions from pairing. So fast a quench leaves more disorder than a real glass has, and the composition may really crystallise or unmix. VASP then calculated the cells in r²SCAN+rVV10 at one k-point, without spin. A cell counts as relaxed if no force is over 0.15 eV/Å. A learned potential proposes how the ions follow a strain or a field, and directions in which it slides are pinned. That can leave one cell's modulus a fifth too high. The moduli are Voigt's averages, an upper bound. Neighbours are counted within 1.32 times the cation's usual distance to its three nearest anions, and their means are over the cations. The mean bond length averages each kind of bond's median. The formation energy is from the elements' crystals and molecules, whose runs had their own cutoff and k-meshes, with no correction. The electrons' responses are plain r²SCAN's. The spectrum is of independent electrons on a finer mesh, with the empty bands raised by HSE06's shift. Tauc's line is fitted where α is 30,000 to 200,000 per cm, and no gap is given where it ends well below the cells' lowest transitions. The index is at 633 nm, from ε∞ in a finite field, with that spectrum's dispersion.", "check_against_measurements": {"summary": "Against measurements on dense films and bulk glasses of oxides and oxynitrides, this method's mean error, and its root-mean-square error in a change, were: density 1% low and 5% (45 cases); Young's modulus 18% low and 21% (29 cases); index 1% high and 3% (34 cases); dielectric constant κ 3% low and 37% (76 cases); Tauc gap 13% low and 23% (31 cases, and 1 with no value). Over amorphous materials of all sorts, they were 1% high and 2% for 50 bond lengths, and 1% high and 13% for 53 coordination numbers. No formation energy or thermal conductivity was compared.", "properties": {"density": {"bar": "met", "least_change_taken_as_resolved": "12%"}, "Young's modulus": {"bar": "missed, with an error in a change of 21% (23% among films), against a bar of 11% and 64% for predicting no change", "least_change_taken_as_resolved": "26%"}, "refractive index": {"bar": "missed, with an error in a change of 4.1% among films, against a bar of 3.5% and 19% for predicting no change", "least_change_taken_as_resolved": "7%"}, "dielectric constant κ": {"bar": "missed, with an error in a change of 37% (45% among films), against a bar of 15% and 90% for predicting no change", "least_change_taken_as_resolved": "57%"}, "Tauc gap": {"bar": "missed, with an error in a change of 23%, against a bar of 9% and 39% for predicting no change", "least_change_taken_as_resolved": "26%"}, "mean bond length": {"bar": "missed, with an error in a change of 2.7% among films, against a bar of 2% and 22% for predicting no change", "least_change_taken_as_resolved": "4%"}, "mean coordination number": {"bar": "missed, with an error in a change of 13% (15% among films), against a bar of 10% and 69% for predicting no change", "least_change_taken_as_resolved": "17%"}}}, "known_limit": "In the comparison with measurements, five of nine films with much La or Zr had a calculated κ of 1.6 to 1.8 times the measured one, though two of LaLuO₃ had a third too little. So a rise in κ that comes from adding either may not be real.", "atoms_in_the_cell": {"Al": 5, "Nb": 3, "O": 67, "Si": 3, "Zr": 23}, "density_g_per_cm3": 5.079, "youngs_modulus_gpa": 126.213, "mean_coordination": 6.059, "mean_bond_length_angstrom": 2.071, "formation_energy_ev_per_atom": -3.451, "bulk_modulus_gpa": 91.253, "shear_modulus_gpa": 49.71, "failures": [], "structure_from_the_learned_potential": {"cubic_cell_side_angstrom": 10.619, "positions_angstrom": {"Al": [[4.385, 9.623, 8.105], [4.432, 1.234, 5.991], [8.864, 5.76, 2.441], [6.421, 0.582, 2.397], [8.711, 9.564, 6.893]], "Nb": [[8.718, 2.41, 8.128], [0.087, 7.837, 8.582], [10.309, 0.503, 1.012]], "O": [[3.809, 3.924, 4.737], [0.466, 7.066, 10.336], [3.798, 1.252, 0.361], [1.546, 0.059, 6.658], [3.238, 0.27, 8.543], [5.37, 5.897, 2.946], [4.604, 2.376, 7.289], [10.019, 4.543, 5.104], [3.764, 3.495, 9.585], [10.229, 4.082, 8.206], [6.832, 1.984, 9.267], [6.002, 3.972, 0.828], [9.285, 4.237, 1.242], [8.228, 8.918, 10.552], [10.212, 7.691, 6.594], [9.209, 1.182, 10.062], [3.292, 4.86, 7.053], [5.261, 6.37, 6.259], [0.102, 5.612, 2.675], [7.471, 8.774, 8.005], [9.111, 6.547, 8.679], [7.83, 3.219, 6.731], [8.335, 3.777, 9.599], [2.986, 9.358, 2.12], [7.572, 10.41, 3.495], [6.195, 4.264, 4.819], [8.296, 7.084, 3.547], [1.06, 6.019, 7.71], [9.998, 9.578, 8.303], [9.496, 2.042, 4.539], [1.355, 3.054, 3.951], [6.508, 2.357, 2.789], [6.894, 0.733, 0.762], [3.444, 4.639, 1.271], [3.607, 2.446, 2.488], [4.082, 7.044, 0.605], [4.784, 10.163, 6.466], [8.462, 6.545, 0.926], [7.66, 8.794, 5.503], [5.788, 5.006, 8.414], [1.672, 3.191, 6.385], [9.16, 1.897, 1.946], [2.779, 7.915, 5.598], [6.33, 8.278, 1.598], [8.056, 0.562, 7.539], [2.402, 6.84, 2.612], [10.35, 1.633, 7.414], [3.023, 5.884, 9.336], [0.81, 10.21, 10.433], [9.8, 10.04, 5.506], [1.815, 8.461, 8.044], [1.179, 1.55, 1.708], [1.131, 4.522, 10.534], [5.001, 10.456, 3.124], [3.12, 1.214, 4.897], [8.24, 4.335, 3.399], [7.773, 6.092, 6.366], [4.649, 7.908, 8.151], [0.349, 7.815, 4.05], [1.524, 2.263, 9.394], [9.835, 9.736, 2.105], [5.363, 8.073, 4.25], [5.549, 10.278, 9.226], [1.762, 5.544, 4.8], [6.063, 1.392, 5.225], [1.196, 10.515, 4.088], [6.498, 6.835, 9.997]], "Si": [[7.362, 7.694, 0.504], [2.215, 3.982, 5.035], [1.168, 6.481, 3.6]], "Zr": [[2.181, 6.267, 0.609], [0.716, 1.443, 5.444], [10.124, 3.42, 3.1], [4.926, 5.309, 10.276], [6.068, 9.832, 4.889], [9.084, 9.018, 3.851], [4.438, 8.037, 2.361], [1.862, 4.144, 8.426], [6.553, 6.411, 4.56], [7.552, 2.688, 4.654], [1.143, 8.97, 5.677], [4.966, 3.887, 2.853], [3.151, 6.876, 7.249], [6.657, 6.953, 7.894], [7.668, 2.697, 0.633], [7.515, 10.432, 9.457], [9.758, 5.542, 6.67], [2.616, 2.808, 0.654], [2.863, 0.522, 2.973], [1.167, 0.455, 8.63], [4.747, 1.617, 9.306], [9.765, 5.164, 10.104], [5.153, 4.252, 6.619]]}}, "structure_relaxed_by_dft": {"cubic_cell_side_angstrom": 10.624, "positions_angstrom": {"Al": [[4.4, 9.63, 8.124], [4.441, 1.241, 6.003], [8.866, 5.764, 2.44], [6.432, 0.594, 2.399], [8.714, 9.57, 6.892]], "Nb": [[8.725, 2.409, 8.14], [0.089, 7.829, 8.581], [10.312, 0.499, 1.012]], "O": [[3.813, 3.916, 4.743], [0.465, 7.059, 10.329], [3.814, 1.27, 0.374], [1.559, 0.054, 6.661], [3.244, 0.261, 8.566], [5.36, 5.906, 2.949], [4.602, 2.385, 7.301], [10.035, 4.541, 5.102], [3.747, 3.5, 9.585], [10.231, 4.076, 8.211], [6.839, 1.991, 9.265], [6.007, 3.981, 0.826], [9.287, 4.242, 1.248], [8.238, 8.918, 10.553], [10.206, 7.694, 6.594], [9.213, 1.19, 10.056], [3.277, 4.863, 7.041], [5.262, 6.377, 6.261], [0.09, 5.609, 2.69], [7.47, 8.783, 8.006], [9.104, 6.544, 8.677], [7.854, 3.231, 6.736], [8.333, 3.778, 9.605], [3.015, 9.356, 2.15], [7.578, 10.416, 3.494], [6.196, 4.274, 4.821], [8.293, 7.094, 3.537], [1.047, 6.027, 7.722], [9.992, 9.572, 8.293], [9.492, 2.048, 4.536], [1.354, 3.052, 3.95], [6.519, 2.365, 2.792], [6.904, 0.738, 0.758], [3.448, 4.644, 1.265], [3.598, 2.463, 2.49], [4.085, 7.038, 0.591], [4.796, 10.176, 6.484], [8.472, 6.544, 0.922], [7.668, 8.805, 5.506], [5.777, 5.016, 8.409], [1.667, 3.188, 6.394], [9.182, 1.893, 1.939], [2.776, 7.907, 5.606], [6.336, 8.269, 1.6], [8.064, 0.568, 7.544], [2.392, 6.834, 2.599], [10.361, 1.629, 7.416], [3.014, 5.879, 9.335], [0.791, 10.203, 10.427], [9.812, 10.055, 5.51], [1.816, 8.467, 8.054], [1.184, 1.538, 1.702], [1.126, 4.515, 10.547], [5.016, 10.511, 3.155], [3.132, 1.216, 4.906], [8.24, 4.353, 3.406], [7.774, 6.096, 6.356], [4.657, 7.915, 8.167], [0.352, 7.816, 4.055], [1.529, 2.254, 9.4], [9.841, 9.733, 2.102], [5.374, 8.084, 4.246], [5.559, 10.293, 9.242], [1.769, 5.543, 4.795], [6.081, 1.408, 5.255], [1.197, 10.516, 4.095], [6.507, 6.834, 10.001]], "Si": [[7.371, 7.694, 0.502], [2.215, 3.979, 5.042], [1.167, 6.482, 3.601]], "Zr": [[2.178, 6.262, 0.594], [0.697, 1.435, 5.452], [10.132, 3.425, 3.106], [4.926, 5.311, 10.276], [6.07, 9.848, 4.892], [9.093, 9.028, 3.848], [4.444, 8.001, 2.36], [1.858, 4.134, 8.418], [6.558, 6.423, 4.562], [7.554, 2.709, 4.665], [1.145, 8.975, 5.681], [4.96, 3.891, 2.845], [3.161, 6.88, 7.26], [6.668, 6.959, 7.899], [7.67, 2.701, 0.637], [7.529, 10.438, 9.461], [9.749, 5.535, 6.671], [2.605, 2.815, 0.651], [2.881, 0.527, 2.985], [1.171, 0.446, 8.627], [4.752, 1.623, 9.315], [9.759, 5.157, 10.111], [5.14, 4.26, 6.611]]}}, "run_times": ["melt and quench on the learned potential PET-MAD-S 1.6 (with VASP's single points, to correct its pressure), 6 runs (96 to 102 atoms): 6,523 to 7,378 s each on 4 vCPUs (AMD EPYC).", "r²SCAN+rVV10 relaxation in VASP, 6 runs (96 to 102 atoms): 404 to 1,354 s each on 16 vCPUs (AMD EPYC).", "r²SCAN response to a field in VASP, 4 runs (96 to 102 atoms): 1,403 to 3,490 s each on 16 vCPUs (AMD EPYC).", "r²SCAN+rVV10 force constants in VASP, 4 runs (96 to 102 atoms): 505 to 749 s each on 16 vCPUs (AMD EPYC).", "r²SCAN+rVV10 elastic constants in VASP, 6 runs (96 to 102 atoms): 767 to 1,900 s each on 16 vCPUs (AMD EPYC).", "HSE06 levels in VASP, 4 runs (96 to 102 atoms): 165 to 332 s each on 16 vCPUs (AMD EPYC, Intel Xeon).", "r²SCAN optical spectrum in VASP, 4 runs (96 to 102 atoms): 548 to 1,302 s each on 16 vCPUs (AMD EPYC, Intel Xeon)."]}